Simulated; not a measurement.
{"formula": "Mg2Zn3Al", "space_group": "R-3m", "property": "electric field gradients and quadrupole couplings", "method": {"name": "r²SCAN", "program": "dft", "known_error": "In our tests on 74 crystals, 83 quadrupole couplings of various elements lay typically 10% from the measured ones, and within 25% four times in five, though small ones can be far off."}, "notes": ["The gradients are for atoms at rest. Vzz is the tensor's principal value of largest size. A coupling is the size of eQVzz/h, for the isotope's tabulated quadrupole moment Q (Stone, IAEA, INDC(NDS)-0833, 2021)."], "caution": "Some of these results are doubtful; see the notes after them.", "structure": {"cell": {"a": 5.217, "c": 12.709}, "sites": [["Mg", "6c", 0, 0, 0.3746], ["Zn", "9d", 0.5, 0, 0.5], ["Al", "3a", 0, 0, 0]], "relaxed_in": "r²SCAN", "starting_structure": "a calculated one from the Alexandria database"}, "values": {"sites": {"Mg": {"Vzz_1e21_V_per_m2": 0.12, "asymmetry": 0.0, "isotope": "25Mg", "quadrupole_coupling_size_MHz": 0.586, "highest_NQR_line_MHz": 0.176}, "Zn": {"Vzz_1e21_V_per_m2": -0.93, "asymmetry": 0.3, "isotope": "67Zn", "quadrupole_coupling_size_MHz": 2.75, "highest_NQR_line_MHz": 0.81}, "Al": {"Vzz_1e21_V_per_m2": -0.29, "asymmetry": 0.0, "Vzz_axis": "along c", "isotope": "27Al", "quadrupole_coupling_size_MHz": 1.03, "highest_NQR_line_MHz": 0.31}}}, "ground_state": {"method": "r²SCAN", "program": "dft", "energy_above_hull_meV_per_atom": 27, "magnetic_order": "none"}, "notes_on_the_results": {"notes": ["By Löwdin's projections, Al's p orbital along the axis of Vzz holds 1.15 electrons, and the two across it 1.25 each on average. These counts move charge from anions to cations, so they compare only between sites with like neighbours, and to about 0.03 electron. In our tests an imbalance of under 0.2 electron followed the gradient poorly.", "At Mg and Zn, a coarser mesh of k-points may change the gradient by up to a quarter, or by 0.04 × 10²¹ V/m² where it is small."]}, "run_times": {"this_property": ["r²SCAN single point with electric field gradients (6 atoms, 16×16×16 k-mesh): 8 s on 16 vCPUs (AMD EPYC).", "r²SCAN single point with electric field gradients (6 atoms, 12×12×12 k-mesh): 15 s on 4 vCPUs (AMD EPYC).", "r²SCAN single point (6 atoms, 1,024 k-points): 13 s on 4 vCPUs (AMD EPYC).", "Together these used 4.0 vCPU-minutes."]}}